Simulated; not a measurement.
{"formula": "PuHBr2", "space_group": "P6_3/mmc", "property": "magnetic ground state among collinear orders", "method": {"name": "r²SCAN+rVV10", "program": "dft", "known_error": "On compounds of Ce, Yb and the actinides in our tests, it told rightly whether a magnet has a net moment or is an antiferromagnet in 29 of 41, and gave moments to 30 of 43 that have no magnetic order."}, "notes": ["The moments are spins alone, and a site's is that within a sphere whose radius is about 0.4 of its atom's shortest bond.", "The values with spin–orbit coupling rest on a further run, with no atom moved and the spins started along c. All the others leave it out. A small change in an actinide's spin doesn't show that the coupling matters little.", "A partly filled 5f shell has several states in r²SCAN, and a calculation can end in one that is up to 0.1 eV per atom above the lowest, with another gap and another ranking of the magnetic orders.", "The moments on plutonium are the spins alone, without the orbital moment, which opposes the spin and is usually as large or larger. The real moments on plutonium, and their order, may be quite different, or they may vanish. With five 5f electrons plutonium's real moment is about 1 μB at most, and with six it is zero, so a larger spin here doesn't mean a larger real moment.", "r²SCAN puts the filled 5f levels of plutonium too high and the empty ones too low, so the real gap may be much wider than r²SCAN's, as it was by 1.5 to 2 eV in our tests of three dioxides.", "With spin–orbit coupling a gap in r²SCAN+rVV10 is usually too narrow, so it needn't be nearer the real one than the gap without.", "The nearest spins form triangles, whose three spins can't all be opposed. So a non-collinear order, which this search leaves out, may be lower."], "caution": "Some of these results are doubtful; see the notes after them.", "structure": {"cell": {"a": 3.937, "c": 13.955}, "sites": [["Pu", "2b", 0, 0, 0.25], ["H", "2c", "1/3", "2/3", 0.25], ["Br", "4f", "1/3", "2/3", 0.6112]], "relaxed_in": "r²SCAN+rVV10", "starting_structure": "a calculated one, made by putting other elements into a structure from the Materials Project or the Crystallography Open Database and relaxing it with the learned potential PET-OMat"}, "values": {"magnetic_order": "antiferromagnetic", "kind_of_order_is_decided_in_this_method": false, "net_moment_μB_per_formula_unit": 0.0, "site_moments_μB": {"Pu": [4.31, -4.31]}, "with_spin_orbit": {"sizes_of_spin_moments_μB": {"Pu": 4.13}}, "without_it_on_the_same_k_points": {"sizes_of_spin_moments_μB": {"Pu": 4.31}}, "list_of_orders_from_another_structure_or_filling": [{"order": "the ground state's order (spins opposed in 2/3 of the Pu–Pu pairs at 3.90 Å, 1/3 at 6.75 Å and half at 7.01 Å)", "energy_meV_per_magnetic_atom": -63}, {"order": "spins opposed in 2/3 of the Pu–Pu pairs at 3.90 Å, 1/3 at 6.75 Å and all at 7.01 Å", "energy_meV_per_magnetic_atom": -27}, {"order": "spins opposed in 2/3 of the Pu–Pu pairs at 3.90 Å, 1/3 at 6.75 Å and none at 7.01 Å", "energy_meV_per_magnetic_atom": -27}, {"order": "spins opposed in 2/3 of the Pu–Pu pairs at 3.90 Å, 2/3 at 6.75 Å and all at 7.01 Å", "energy_meV_per_magnetic_atom": -27}, {"order": "parallel spins", "energy_meV_per_magnetic_atom": 0}]}, "ground_state": {"method": "r²SCAN+rVV10", "program": "dft", "energy_above_hull_meV_per_atom": 0}, "notes_on_the_results": {"notes": ["By their coarse meshes of k-points, the list's energies can be several meV off.", "The magnetic order is undecided, since the lowest states are too close to rank with confidence. One of them has a net moment of 5.0 μB per formula unit, and the values are for another. Spins are opposed in 2/3 of the Pu–Pu pairs at 3.94 Å.", "This is the lowest state found from 18 collinear starts. The list's distances and energies, per Pu, are from rougher runs with fewer k-points, on the structure to which parallel spins first relaxed. With the two compared states relaxed and with the full k-points, this state lies 0.4 meV per Pu below parallel spins. The list leaves out further states, from −26 up. In the list, the state at 0 is a metal.", "Parallel spins gain 74 meV per Pu on leaving the crystal's symmetry, under which the electrons share a degenerate level's orbitals equally. That comes from filling some of those orbitals rather than others, together with the distortion, and mostly from the filling if the atoms hardly move. The comparison of the orders allows for it.", "Spin–orbit coupling, which the search of orders leaves out, splits an f shell's levels by itself, so the real crystal may gain nothing by distorting.", "In its magnetic order, a distortion shifts atoms by up to 0.03 Å, which is averaged out in the structure that is given. Before that averaging, Pu has 3 H (1 at 2.26, 1 at 2.27 and 1 at 2.29 Å).", "The list is from before parallel spins gained 74 meV per Pu, so its differences hold much of that gain, and aren't couplings of the spins."]}}